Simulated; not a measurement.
{"formula": "Ca2PbTeO6", "space_group": "R3", "property": "relaxed structure and formation energy", "method": {"name": "r²SCAN", "program": "dft", "known_error": "On oxides and halides in our tests, it missed measured formation enthalpies by 0.07 eV per atom and volumes by 1% on average. Its competing phases and elements may have used any of our builds. Put on one zero, their energies agreed within 0.13 meV per atom in nine of ten, but about one magnetic run in fifty ended in another state."}, "notes": ["A learned potential took the relaxation's first steps, and DFT finished it. No distortion of lower symmetry was looked for, except any that an order of spins or orbitals brings, so the crystal may be unstable against one.", "The values with spin–orbit coupling rest on a further run, with no atom moved. All the others leave it out. In our tests on four compounds of Pb, formation energies lay 0.12 eV per atom below measured enthalpies on average without the coupling, and 0.03 below with it.", "The hull is built from a list of measured and predicted phases of these elements, in the same method. Most of those were relaxed by a learned potential and then loosely by DFT, which in a few left the potential's cell as it was.", "Without spin–orbit coupling, which lowers free atoms of Tl, Pb, Bi and Po, the cohesive energy is too high.", "A label such as Ca1 counts that element's sites, in the structure's order.", "The formation energy is relative to fcc Ca, fcc Pb, trigonal Te and O₂ molecules.", "Our list of phases has no other structure of this formula, so none was compared.", "The gap in r²SCAN is typically 20 to 30% too narrow, by our tests.", "With spin–orbit coupling a gap in r²SCAN is usually too narrow, so it needn't be nearer the real one than the gap without."], "structure": {"cell": {"a": 5.749, "c": 15.561}, "sites": [["Ca", "3a", 0, 0, 0], ["Ca", "3a", 0, 0, 0.4813], ["Pb", "3a", 0, 0, 0.2169], ["Te", "3a", 0, 0, 0.6884], ["O", "9b", 0.0066, 0.738, 0.6077], ["O", "9b", 0.0128, 0.2924, 0.7516]], "relaxed_in": "r²SCAN", "before_relaxation": {"source": "a calculated one from the Alexandria database", "space_group": "R3", "cell": {"a": 5.813, "c": 15.704}, "sites": [["Ca", "3a", 0, 0, 0], ["Ca", "3a", 0, 0, 0.482], ["Pb", "3a", 0, 0, 0.2175], ["Te", "3a", 0, 0, 0.6896], ["O", "9b", 0.0069, 0.7379, 0.6082], ["O", "9b", 0.0151, 0.2949, 0.753]]}}, "values": {"formation_energy_eV_per_atom": -2.104, "energy_above_hull_meV_per_atom": 71, "cohesive_energy_eV_per_atom": 4.73, "band_gap_eV": 3.12, "gap_is_direct": false, "least_direct_gap_eV": 3.2, "density_g_per_cm3": 5.71, "volume_Å3_per_atom": 14.85, "magnetic_order": "none", "formation_energy_with_spin_orbit_eV_per_atom": -2.068, "band_gap_with_spin_orbit_eV": 2.98, "least_direct_gap_with_spin_orbit_eV": 3.07, "dimensions_of_bonding": 3, "is_polar": true, "nearest_neighbours_Å": {"Te–O": 1.92, "Ca–O": 2.3, "Pb–O": 2.34}, "neighbours": {"Ca1": "6 O (3 at 2.30 and 3 at 2.41 Å)", "Ca2": "6 O (3 at 2.33 and 3 at 2.49 Å) [CaO₆ octahedron, angles 64 to 104°]", "Pb": "6 O (3 at 2.34 and 3 at 2.88 Å) [PbO₃ trigonal pyramid]", "Te": "6 O (3 at 1.92 and 3 at 1.98 Å) [TeO₆ octahedron, angles 84 to 96°]", "O1": "1 Te at 1.98 Å, 2 Ca at 2.30 and 2.49 Å and 1 Pb at 2.34 Å", "O2": "1 Te at 1.92 Å, 2 Ca at 2.33 and 2.41 Å and 1 Pb at 2.88 Å"}, "shortest_distances_of_other_pairs_Å": {"Ca–Pb": 3.38}, "lowest_mixture_of_other_formulas": [{"formula": "CaPb2TeO6", "space_group": "P2_1/c", "share_of_atoms": 0.5, "formation_energy_eV_per_atom": -1.73, "structure_is_from": "OQMD"}, {"formula": "Ca3TeO6", "space_group": "R-3", "share_of_atoms": 0.5, "formation_energy_eV_per_atom": -2.62, "structure_is_by_analogy": true}], "energy_above_that_mixture_meV_per_atom": 71}, "notes_on_the_results": {"notes": ["Through its 6 O, Ca1 shares a face with 1 Pb, edges with 3 Te, and corners with 6 Ca (Ca–O–Ca 117 to 133°) and 3 Pb. Through its 6 O, Ca2 shares a face with 1 Te, edges with 3 Pb, and corners with 6 Ca (Ca–O–Ca 117 to 133°) and 3 Te. Through its 6 O, Pb shares a face with 1 Ca, edges with 3 Ca, and corners with 3 Ca and 6 Te. Through its 6 O, Te shares a face with 1 Ca, edges with 3 Ca, and corners with 3 Ca and 6 Pb.", "No moments survive from a start with parallel spins.", "The band gap is indirect, from a point near k = (0.01, 0.37, 1.28) to the zone-boundary point k = (0, 0, 1.5). The least direct gap lies at the zone-boundary point k = (0, 0, 1.5). Here k is in the reciprocal axes of the conventional cell."]}, "run_times": {"relaxation_and_ground_state": ["The learned potential PET-MAD, first guess at the structure, which DFT may not use (10 atoms): 10 s on 4 vCPUs (AMD EPYC).", "r²SCAN single point, 3 runs (10 atoms): from 9 s (50 k-points) to 25 s (320 k-points) on 4 vCPUs (Intel Xeon), summing to 52 s.", "r²SCAN relaxation (10 atoms, 4×4×4 k-mesh, 6 steps): 21 s on 4 vCPUs (Intel Xeon).", "r²SCAN single point with band energies, 3 runs (10 atoms, 4×4×4 k-mesh): from 14 s (bands at 22 k-points) to 25 s (bands at 82 k-points) on 4 vCPUs (Intel Xeon), summing to 58 s.", "r²SCAN+SOC single point with band energies (10 atoms, 50 k-points, bands at 10 k-points): 29 s on 4 vCPUs (Intel Xeon).", "r²SCAN+SOC single point with band energies (10 atoms, 50 k-points, with a search for the band edges over many further k-points): 12 s on 16 vCPUs (Intel Xeon).", "Together these used 15 vCPU-minutes."]}}